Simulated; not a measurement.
{"formula": "Ba2CrO4", "space_group": "P2_1/c", "property": "lattice thermal conductivity", "of": {"temperature_K": 600}, "method": {"name": "the phonons' Boltzmann equation with three-phonon, four-phonon and isotope scattering but none by spins, and wave-like tunnelling between branches, on forces from r²SCAN+U", "program": "The DFT code, phono3py 4.13 and FourPhonon 1.3, with our own scripts for the force constants", "known_error": "In our tests near 300 K, some in PBEsol, crystals that were too anharmonic for this method or had imaginary modes came out at 0.3 to 4 times the measured value."}, "notes": ["An element's sites are numbered in the order in which the structure lists them.", "Wavevectors q are in the reciprocal axes of the conventional cell.", "The remaining notes are on the crystal's structure and ground state.", "In our tests on oxides, the gap in r²SCAN with a U missed measured ones by 0.5 eV on average, and was about as often too wide as too narrow.", "r²SCAN+U can choose the wrong magnetic order, or give one to a crystal that really has none.", "With a U, an order of the d orbitals can distort a crystal far more than it really does."], "caution": "Some of these results are doubtful; see the notes after them.", "structure": {"cell": {"a": 5.972, "b": 7.636, "c": 11.801, "beta": 117.61}, "sites": [["Ba", "4e", 0.0358, 0.0023, 0.3035], ["Ba", "4e", 0.3156, 0.1533, 0.0742], ["Cr", "4e", 0.3367, 0.7184, 0.0803], ["O", "4e", 0.1477, 0.678, 0.6404], ["O", "4e", 0.2198, 0.6847, 0.4246], ["O", "4e", 0.2992, 0.0089, 0.5758], ["O", "4e", 0.3451, 0.217, 0.8346]], "relaxed_in": "r²SCAN+U (U = 1 eV on Cr)", "starting_structure": "a measured one from the Crystallography Open Database"}, "values": {"conductivity_W_per_m_K": null}, "ground_state": {"method": "r²SCAN+U", "program": "dft", "energy_above_hull_meV_per_atom": 0, "magnetic_order": "ferrimagnetic", "kind_of_order_is_decided_in_this_method": false}, "notes_on_the_results": {"notes": ["The conductivity isn't settled, since at 600 K the calculated widths of its phonons are on average 17.8% of their frequencies, counting none as over 100%, and we trust this perturbation theory only up to 8%. Without four-phonon scattering, whose calculated rates are unsure once they are so high, the mean width would be 9.4%. The fitted force constants give no imaginary phonon.", "The solution itself came to 0.69 W/(m K), as a mean over directions. That and the figures below may be far off, and count as no values. In our tests, crystals that were too anharmonic mostly came out at 0.4 to 0.9 times their measured conductivities, but CuI at 4 times. The force constants were fitted to the forces in 70 randomly displaced supercells, with Born charges found by perturbation theory with PBEsol+U, on the crystal as relaxed in that, with a U of 2.8 eV on Cr.", "By direction, the solution came to 0.68 W/(m K) along a, 0.80 along b and 0.60 along c, and its principal values are 0.58, 0.68 and 0.80. The lowest lies 1° from the normal to a and b.", "The forces are those of the ferrimagnetic state that was calculated, at 0 K. Its spins or orbitals then have less symmetry than the crystal, so the fit averages the force constants over their domains, and misses the harmonic forces by 0.2%. Heat that the spins carry is left out, and so is their scattering of phonons. That scattering would lower the lattice's part, above all where the spins are disordered. In our test at 300 K, MnF₂, MnO and MnTe, and NiO and Fe₂O₃ with a U, came out at 0.7 to 1.4 times their measured conductivities, but Cr₂O₃ at 3.4 times.", "The heat capacity is 2.30 MJ/(m³ K). In displacements as large as classical thermal motion's, the cubic forces are 25% of the harmonic ones. The strongest bonds set that figure, which says little of a loosely held atom. Over all the modes, most of which carry little heat, the phonons' widths are on average 17.8% of their frequencies, and would be 9.4% without four-phonon scattering. Four-phonon collisions make 36% of the scattering of those that carry the heat.", "Half of the heat is carried by phonons below 46 cm⁻¹, and nine tenths below 358, in a spectrum that reaches 801 and whose widest gap runs from 372 to 641. Half is carried by free paths of over 1.0 nm, in modes that hold 1.3% of the heat capacity. Half is carried by phonons that are faster than 1.8 km/s, and half by those that live longer than 0.57 ps. These medians follow whichever modes still carry the heat, so more scattering can raise them.", "By frequency, in steps of 100 cm⁻¹ from zero, the shares of the heat are 65, 11, 5, 10, 0, 0, 3 and 5%. By branch, counted from the lowest at each wavevector, the first 6 carry 21, 23, 7, 3, 2 and 1%, and the other 78 together 43%.", "These are the 8 modes with the largest shares of the heat on this mesh of 147 wavevectors, each with its number of equivalent wavevectors, its frequency, speed and lifetime, and their joint share: branch 1 at q = (0, 1/7, 0), ×2, 14 cm⁻¹, 2.3 km/s, 17 ps, 6.3%; branch 3 at q = (0, 1/7, 0), ×2, 33 cm⁻¹, 5.0 km/s, 2.2 ps, 3.8%; branch 2 at q = (1/7, 0, −1/3), ×2, 26 cm⁻¹, 2.4 km/s, 4.9 ps, 3.6%; branch 2 at q = (0, 1/7, 1/3), ×4, 32 cm⁻¹, 2.4 km/s, 3.0 ps, 3.5%; branch 2 at q = (0, 0, 1/3), ×2, 25 cm⁻¹, 2.2 km/s, 5.4 ps, 3.2%; branch 2 at q = (1/7, 1/7, −1/3), ×4, 33 cm⁻¹, 2.6 km/s, 2.4 ps, 3.2%; branch 1 at q = (0, 1/7, 1/3), ×4, 27 cm⁻¹, 2.3 km/s, 1.8 ps, 1.9%; branch 2 at q = (1/7, 1/7, 0), ×4, 26 cm⁻¹, 2.0 km/s, 2.0 ps, 1.5%. The modes nearest Γ also stand for the longer waves that the mesh misses, so their shares, and those of the lowest frequencies, depend on the mesh. The four-phonon rates are sampled at random, so the lifetime and share of a mode that is scattered mostly that way can be far off.", "It would be 24% higher without four-phonon scattering, the same with one isotope of each element, and the same by relaxation times, which treat every collision as resisting the flow. Tunnelling between modes gives 70% of it, or 0.48 W/(m K), which is left out of the shares of the heat above. Our own correction for the longest sound waves, which phono3py's mesh samples poorly, gives 4% of the conductivity. In grains of 100 nm, whose walls scatter every phonon, it is 0.68 W/(m K), or 99% as much. That includes 0.48 W/(m K) of tunnelling, which was calculated again with the walls' scattering added to the modes' widths. Of the heat in those grains, tunnelling aside, half is carried below 49 cm⁻¹ and nine tenths below 361, and the lowest three branches carry 49%. With tunnelling, the conductivity within such a grain is 0.68 W/(m K) along a, 0.78 along b and 0.59 along c. Tunnelling isn't calculated again for the mean values without four-phonon scattering and with one isotope of each element, but is held at 0.48 W/(m K).", "By the fitted force constants, the lowest optical mode at Γ is 49 cm⁻¹, with 74% of its kinetic energy on Ba (68% on Ba2) and 20% on O (11% on O3); and the lowest mode of the waves that double the cell, at q = (1/2, 0, 0), is 22 cm⁻¹, with 63% of its kinetic energy on Ba (41% on Ba1 and 22% on Ba2) and 37% on O (18% on O3 and 14% on O4). Under 40 cm⁻¹ the fit can be off by tens of cm⁻¹, and can hide a weak instability. A mode can be low because its atoms are heavy, so these shares needn't show which atom is held most loosely.", "At 600 K its phonons are strongly damped. Heat then also shifts their frequencies, which is left out, and can change the value by a third or more.", "In its harmonic spectrum, by frozen waves, a mode at Γ or on the zone's boundary is too soft, beside the calculation's noise, to be sure of its frequency or that it's real.", "The remaining notes are on the crystal's structure and ground state.", "The crystal's relaxation began in space group Pna2_1 with 28 atoms in the primitive cell, and didn't keep that symmetry.", "The magnetic order is undecided, since the lowest states are too close to rank with confidence."]}, "run_times": {"this_property": ["Drawing of randomly displaced supercells: 2 s on 4 vCPUs (AMD EPYC).", "r²SCAN+U single point, 74 runs (spin-polarised): from 53 s (84 atoms, 6 k-points) to 6.8 min (84 atoms, 18 k-points) on 16 vCPUs, summing to 2.5 h.", "PBEsol+U single point, 3 runs (28 atoms, spin-polarised): from 23 s (24 k-points) to 73 s (90 k-points) on 16 vCPUs (AMD EPYC), summing to 2.0 min.", "PBEsol+U search for the lowest filling of the orbitals (28 atoms, 6 k-points, spin-polarised, light settings): 27 s on 4 vCPUs (AMD EPYC).", "PBEsol+U relaxation (28 atoms, 24 k-points, spin-polarised, 6 steps): 43 s on 16 vCPUs (AMD EPYC).", "PBEsol+U single point with band energies, 3 runs (28 atoms, 90 k-points, spin-polarised): from 70 s (bands at 22 k-points) to 1.7 min (bands at 81 k-points) on 16 vCPUs (AMD EPYC), summing to 4.2 min.", "PBEsol+U DFPT permittivity and Born charges with their ground state (28 atoms, 36 k-points, 144-point k-mesh for the field's response in a reduced basis, spin-polarised): 7.9 min on 32 vCPUs (AMD EPYC).", "phono3py and FourPhonon, phonon Boltzmann transport with three-phonon scattering and randomly sampled four-phonon processes, after a fit of force constants to given forces (28 atoms, 147 three-phonon q-points): 5.3 min on 16 vCPUs (AMD EPYC).", "Together these used 47 vCPU-hours."]}}